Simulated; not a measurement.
{"formula": "Y6AlTe3Se2", "space_group": "C2/m", "property": "Bader charges", "method": {"name": "r²SCAN+rVV10, with Bader's analysis of the density", "program": "our DFT code", "known_error": "In our tests on over 100 crystals, our DFT code's and VASP's mean charges of an element differed by 0.01 e in the median, and by about 0.3 e at most, in perchlorates, where our DFT code's match a calculation with all the electrons."}, "notes": ["Sites are numbered by element in the order of the structure's list, and are given only where an element's atoms differ by 0.05 e or more.", "A Bader charge is not an oxidation state: in a salt it's usually smaller, and in an alloy it also counts how the atoms share the space.", "Our own script averages the atoms' charges, and gives any maximum of the density on a bond between two like atoms of a non-metal or metalloid to those atoms.", "Electrons between the atoms, as in an electride, count as an atom's unless the density has a maximum there.", "The values leave out spin–orbit coupling."], "values": {"mean_charges_e": {"Y": 1.62, "Al": -1.99, "Te": -1.47, "Se": -1.67}, "charges_of_unlike_sites_e": {"Y1": 1.61, "Y2": 1.71, "Y3": 1.55}, "mean_basin_volumes_Å3": {"Y": 17.1, "Al": 35.9, "Te": 39.9, "Se": 32.5}}, "structure": {"cell": {"a": 18.633, "b": 4.177, "c": 8.602, "beta": 104.76}, "sites": [["Y", "4i", 0.1588, 0, 0.0946], ["Y", "4i", 0.1722, 0, 0.5667], ["Y", "4i", 0.496, 0, 0.7637], ["Al", "2a", 0, 0, 0], ["Te", "2c", 0, 0, 0.5], ["Te", "4i", 0.3307, 0, 0.1699], ["Se", "4i", 0.3318, 0, 0.6651]], "relaxed_in": "r²SCAN+rVV10", "starting_structure": "a calculated one from the Alexandria database"}, "ground_state": {"method": "r²SCAN+rVV10", "program": "our DFT code", "energy_above_hull_meV_per_atom": 49, "magnetic_order": "none"}, "run_times": {"this_property": ["Our DFT code, r²SCAN+rVV10 single point with Bader charges (12 atoms, 288 k-points): 26 s on 16 vCPUs (Intel Xeon)."]}}